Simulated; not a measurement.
{"formula": "Sr2Pd", "space_group": "C2/m", "property": "electric field gradients and quadrupole couplings", "method": {"name": "r²SCAN+rVV10", "program": "our DFT code", "known_error": "In our tests on 74 crystals, 83 quadrupole couplings of various elements lay typically 10% from the measured ones, and within 25% four times in five, though small ones can be far off."}, "notes": ["The gradients are for atoms at rest. Vzz is the tensor's principal value of largest size. A coupling is the size of eQVzz/h, for the isotope's tabulated quadrupole moment Q (Stone, IAEA, INDC(NDS)-0833, 2021). A site's number counts its element's sites in the structure's order.", "The gradient at Pd is what is left of large parts that cancel. In our repeats of gradients over 0.3 × 10²¹ V/m² that passed our other checks, our DFT code's and VASP's sizes differed by over a quarter at 3 of 36 sites of Pd and 12 of 55 of Pt."], "caution": "Some of these results are doubtful; see the notes after them.", "structure": {"cell": {"a": 14.139, "b": 4.155, "c": 9.288, "beta": 128.42}, "sites": [["Sr", "4i", 0.074, 0, 0.3853], ["Sr", "4i", 0.3179, 0, 0.9099], ["Pd", "4i", 0.389, 0, 0.3179]], "relaxed_in": "r²SCAN+rVV10", "starting_structure": "a calculated one from the Alexandria database"}, "values": {"sites": {"Sr1": {"Vzz_1e21_V_per_m2": 3.08, "asymmetry": 0.68, "isotope": "87Sr", "quadrupole_coupling_size_MHz": 22.7, "highest_NQR_line_MHz": 3.64}, "Sr2": {"Vzz_1e21_V_per_m2": -1.4, "asymmetry": 0.63, "isotope": "87Sr", "quadrupole_coupling_size_MHz": 10.3, "highest_NQR_line_MHz": 1.66}, "Pd": {"Vzz_1e21_V_per_m2": -5.49, "asymmetry": 0.69, "Vzz_axis": "towards a neighbouring Pd", "isotope": "105Pd", "quadrupole_coupling_size_MHz": 87.6, "highest_NQR_line_MHz": 24.4}}}, "ground_state": {"method": "r²SCAN+rVV10", "program": "our DFT code", "energy_above_hull_meV_per_atom": 14, "magnetic_order": "none"}, "notes_on_the_results": {"notes": ["By Löwdin's projections, Pd's d orbitals hold 9.46 electrons, and dxy + dx²−y² − (dxz + dyz)/2 − dz² is +0.01, with z along the axis of Vzz. These counts move charge from anions to cations, so they compare only between sites with like neighbours, and to about 0.03 electron. A positive imbalance makes Vzz more positive, but uneven p orbitals, which aren't counted, often outweigh it.", "At Sr1 and Sr2, a coarser mesh of k-points may change the gradient by up to a quarter, or by 0.04 × 10²¹ V/m² where it is small.", "The remaining notes are on the crystal's structure and ground state.", "Only estimates put some other structures of this formula higher, so one may still be lower. They rest partly on a stored DFT result in our DFT code's r²SCAN, shifted by a fit to the scale of our DFT code's r²SCAN+rVV10, and partly on structures that a learned potential relaxed, and DFT didn't."]}, "run_times": {"this_property": ["Our DFT code, r²SCAN+rVV10 single point with electric field gradients, 2 runs (6 atoms): 14 s (1,029 k-points) and 30 s (1,944 k-points) on 16 vCPUs (AMD EPYC).", "Our DFT code, r²SCAN+rVV10 single point (6 atoms, 432 k-points): 15 s on 16 vCPUs (AMD EPYC).", "Together these used 16 vCPU-minutes."]}}